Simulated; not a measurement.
{"formula": "Bi2S3", "space_group": "C2/m", "property": "lattice thermal conductivity", "of": {"temperature_K": 600}, "method": {"name": "the phonons' Boltzmann equation by relaxation times, with three-phonon and isotope scattering, and wave-like tunnelling between branches, on forces from r²SCAN+rVV10", "program": "The DFT code and phono3py 4.13, with our own scripts for the force constants", "known_error": "In our tests near 300 K, some in PBEsol, crystals that were too anharmonic for this method or had imaginary modes came out at 0.3 to 4 times the measured value."}, "notes": ["An element's sites are numbered in the order in which the structure lists them.", "Wavevectors q are in the reciprocal axes of the conventional cell.", "The vibrations are calculated without spin–orbit coupling, which can shift them with such heavy atoms.", "The remaining notes are on the crystal's structure and ground state.", "The ground state's two gaps alone don't show whether spin–orbit coupling has inverted the bands.", "Without spin–orbit coupling, the gap in r²SCAN+rVV10 of a compound of Pb, Bi or Po can be far wider than the real one, as it is in PbTe and Bi₂Te₃.", "With spin–orbit coupling a gap in r²SCAN+rVV10 is usually too narrow, unless the bands are inverted, so it needn't be nearer the real one than the gap without."], "caution": "Some of these results are doubtful; see the notes after them.", "structure": {"cell": {"a": 17.387, "b": 4.026, "c": 11.217, "beta": 95.25}, "sites": [["Bi", "4i", 0.1507, 0, 0.467], ["Bi", "4i", 0.1637, 0, 0.0784], ["Bi", "4i", 0.4804, 0, 0.202], ["S", "2a", 0, 0, 0], ["S", "4i", 0.0321, 0, 0.6459], ["S", "4i", 0.2947, 0, 0.3913], ["S", "4i", 0.3234, 0, 0.0865], ["S", "4i", 0.3633, 0, 0.7447]], "relaxed_in": "r²SCAN+rVV10", "starting_structure": "a calculated one from the Alexandria database"}, "values": {"conductivity_W_per_m_K": null}, "ground_state": {"method": "r²SCAN+rVV10", "program": "dft", "energy_above_hull_meV_per_atom": 32, "magnetic_order": "none"}, "notes_on_the_results": {"notes": ["The conductivity isn't settled, since the fitted force constants give imaginary phonons, among them one of 3i cm⁻¹ at q = (1, 1/17, 0) (in the Brillouin zone of C2/m), moving the atoms mostly along c, with 75% of its kinetic energy on Bi (47% on Bi3 and 17% on Bi1) and 25% on S, which may be the fit's error or a real instability.", "With the imaginary modes simply left out, phono3py gives 0.78 W/(m K) at 600 K, as a mean over directions, with principal values from 0.57 to 1.1. That is by relaxation times and tunnelling, and without four-phonon scattering. It may be far off, and counts as no value. In our test in DFT, five real crystals with modes of up to 110i cm⁻¹ came out at 0.3 to 1.9 times their measured conductivities.", "Its harmonic spectrum, by frozen waves, leaves it unsettled whether any mode is imaginary. The lowest came out at 4i cm⁻¹ at the zone-boundary point q = (1, 0, 0).", "The remaining notes are on the crystal's structure and ground state.", "The crystal lies 32 meV per atom above another structure of this formula, a measured one (COD 9003474) in space group Pnma."]}, "run_times": {"this_property": ["Drawing of randomly displaced supercells: 1 s on 4 vCPUs (Intel Xeon).", "r²SCAN+rVV10 single point, 96 runs: from 9 s (45 atoms, 2×2×2 k-mesh) to 60 s (75 atoms, 12 k-points) on 16 vCPUs (AMD EPYC), summing to 31 min.", "r²SCAN DFPT permittivity and Born charges with their ground state (15 atoms, 81 k-points, 384-point k-mesh for the density and further k-points of its own for the field's response): 2.5 min on 16 vCPUs (AMD EPYC).", "phono3py, harmonic phonons, after a fit of force constants to given forces (15 atoms, 510 q-points): 81 s on 16 vCPUs (AMD EPYC).", "phono3py, phonon Boltzmann transport by relaxation times with three-phonon scattering, after a fit of force constants to given forces (15 atoms, 510 q-points): 3.8 min on 16 vCPUs (AMD EPYC).", "Together these used 10 vCPU-hours."]}}